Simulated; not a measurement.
{"formula": "Cu6CoF12", "space_group": "P-1", "property": "Bader charges", "method": {"name": "r²SCAN+U (U = 3 eV on Cu and 2.3 eV on Co), with Bader's analysis of the density", "program": "our DFT code", "known_error": "In our tests on over 100 crystals, our DFT code's and VASP's mean charges of an element differed by 0.01 e in the median, and by about 0.3 e at most, in perchlorates, where our DFT code's match a calculation with all the electrons."}, "notes": ["Sites are numbered by element in the order of the structure's list, and are given only where an element's atoms differ by 0.05 e or more.", "A Bader charge is not an oxidation state: in a salt it's usually smaller, and in an alloy it also counts how the atoms share the space.", "Our own script averages the atoms' charges, and gives any maximum of the density on a bond between two like atoms of a non-metal or metalloid to those atoms.", "Electrons between the atoms, as in an electride, count as an atom's unless the density has a maximum there.", "The remaining notes are on the crystal's structure and ground state.", "r²SCAN+U can choose the wrong magnetic order, or give one to a crystal that really has none."], "caution": "The crystal's structure or ground state is in some doubt; see the notes after the results.", "values": {"mean_charges_e": {"Cu": 1.23, "Co": 1.56, "F": -0.75}, "charges_of_unlike_sites_e": {"Cu1": 1.26, "Cu2": 1.26, "Cu3": 1.18}, "mean_basin_volumes_Å3": {"Cu": 10.6, "Co": 9.0, "F": 12.4}}, "structure": {"cell": {"a": 6.073, "b": 6.076, "c": 6.303, "alpha": 99.45, "beta": 101.17, "gamma": 98.39}, "sites": [["Cu", "2i", 0.1526, 0.5803, 0.3263], ["Cu", "2i", 0.268, 0.084, 0.6052], ["Cu", "2i", 0.3874, 0.6767, 0.8882], ["Co", "1a", 0, 0, 0], ["F", "2i", 0.0495, 0.6813, 0.8852], ["F", "2i", 0.1312, 0.3507, 0.5862], ["F", "2i", 0.1765, 0.9716, 0.2935], ["F", "2i", 0.3042, 0.111, 0.9214], ["F", "2i", 0.3627, 0.7846, 0.604], ["F", "2i", 0.4031, 0.5696, 0.1767]], "relaxed_in": "r²SCAN+U (U = 3 eV on Cu and 2.3 eV on Co)", "starting_structure": "a calculated one from the Alexandria database"}, "ground_state": {"method": "r²SCAN+U", "program": "our DFT code", "energy_above_hull_meV_per_atom": 82, "magnetic_order": "ferrimagnetic", "kind_of_order_is_decided_in_this_method": false}, "notes_on_the_results": {"notes": ["The remaining notes are on the crystal's structure and ground state.", "The lowest calculated mixture of competing phases rests on the fitted energy of Cu, with which that metal's compounds are usually off by 0.1 eV for each of its atoms, and seldom by over 0.3. Alloys and other metal-rich compounds of Cu are left out in r²SCAN+U, and one of them might lower the mixture.", "The magnetic order is undecided, since the lowest states are too close to rank with confidence.", "The ground state's Fermi level lies about 0.3 eV above a gap of about 1.4 eV, with 2 electrons between them for every 19 atoms.", "The crystal comes out as a metal with its U, which suits insulators: a U favours moments, and an order of charges or orbitals that would open a gap can be missed."]}, "run_times": {"this_property": ["Our DFT code, r²SCAN+U single point with Bader charges (19 atoms, 480 k-points, spin-polarised): 4.6 min on 16 vCPUs (AMD EPYC)."]}}